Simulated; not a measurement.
{"formula": "Ba3Gd4O9", "space_group": "R32", "property": "Mössbauer parameters", "of": {"nucleus": "155Gd"}, "method": {"name": "r²SCAN", "program": "dft", "known_error": "In our tests its isomer shifts missed 17 measured ones by 0.02 mm/s on average, of a range of 0.7."}, "notes": ["The parameters are for atoms at rest. Velocities are for the γ ray of 86.5 keV. The coupling is eQVzz, for the ground level's tabulated quadrupole moment Q of +1270 mb (Stone, IAEA, INDC(NDS)-0833, 2021). A site's number counts its element's sites in the structure's order.", "The isomer shift is against a source in SmPd₃, from the density at the nucleus by a straight line that is fitted to the measured shifts of 17 sites. Thirteen of those sites are in closely related silicides, and none is in an oxide. In our tests on three metals, Vzz was 0.4 to 1.6 times the measured one.", "Spin–orbit coupling is left out, which can move the gradients at and beside Gd. In our tests it moved some heavy elements' by next to nothing, and Bi's in Bi₂Se₃ by over half.", "The gradients are those of the magnetic state, whose order, uneven filling of the orbitals or slight distortion can give a site a gradient or an asymmetry that the structure's symmetry forbids.", "The remaining notes are on the crystal's structure and ground state.", "The gap in r²SCAN is typically 20 to 30% too narrow, by our tests.", "r²SCAN can choose the wrong magnetic order, or give one to a crystal that really has none."], "caution": "The crystal's structure or ground state is in some doubt; see the notes after the results.", "values": {"sites": {"Gd1": {"isomer_shift_mm_per_s": 0.45, "quadrupole_coupling_mm_per_s": -4.62, "Vzz_1e21_V_per_m2": -10.5, "asymmetry": 0, "Vzz_axis": "along c"}, "Gd2": {"isomer_shift_mm_per_s": 0.43, "quadrupole_coupling_mm_per_s": -4.14, "Vzz_1e21_V_per_m2": -9.41, "asymmetry": 0, "Vzz_axis": "along c"}}, "mean_isomer_shift_mm_per_s": 0.44}, "structure": {"cell": {"a": 6.166, "c": 25.814}, "sites": [["Ba", "3a", 0, 0, 0], ["Ba", "6c", 0, 0, 0.4163], ["Gd", "6c", 0, 0, 0.1557], ["Gd", "6c", 0, 0, 0.2818], ["O", "9d", 0.4266, 0, 0], ["O", "18f", 0.0134, 0.5805, 0.4438]], "relaxed_in": "r²SCAN", "starting_structure": "a calculated one, made by putting other elements into a structure from the Materials Project or the Crystallography Open Database and relaxing it with the learned potential PET-OMat"}, "ground_state": {"method": "r²SCAN", "program": "dft", "energy_above_hull_meV_per_atom": 33, "magnetic_order": "antiferromagnetic", "kind_of_order_is_decided_in_this_method": false}, "notes_on_the_results": {"notes": ["No hyperfine field is given, since in our tests at Eu and Gd its contact part was 3 to 8 times the whole measured field.", "The remaining notes are on the crystal's structure and ground state.", "The magnetic order is undecided, since the lowest states are too close to rank with confidence.", "The gap depends on the order: in r²SCAN and on the same k-points, another state, with a net moment of 14.0 μB per formula unit, has a gap that is 0.19 eV narrower."]}, "run_times": {"this_property": ["r²SCAN single point with electric field gradients (16 atoms, 196 k-points, spin-polarised): 39 s on 16 vCPUs (AMD EPYC)."]}}